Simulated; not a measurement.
{"formula": "Ba3GeS5", "space_group": "Pnma", "property": "the gap in a hybrid made for molecules, with unscreened exchange at long range", "method": {"name": "a long-range corrected hybrid, starting from the crystal as relaxed in r²SCAN+rVV10", "program": "dft", "settings": {"hybrid": "LC-wPBE"}, "run_in": "LC-ωPBE", "as_run": ["The DFT code calculated the crystal as relaxed in r²SCAN+rVV10, with no atom moved, in LC-ωPBE, which has no exact exchange at short range and 100% at long range, on PBE."], "in_general": "CAM-B3LYP (Yanai et al., 2004) and LC-ωPBE (Vydrov and Scuseria, 2006) lack a crystal's screening. Spin–orbit coupling and zero-point motion are left out. Allowing for those, in our tests CAM-B3LYP's gaps were 1 to 3 eV too wide in semiconductors and main-group oxides, and LC-ωPBE's 4 to 5, reaching 5 and 7 with partly filled d shells. CAM-B3LYP was within about 1 eV in alkali halides and alkaline-earth fluorides. The DFT code gives the levels and the moments. Our own scripts find the band edges, taking levels between the k-mesh's points from a like hybrid of shorter range."}, "notes": ["The DFT code calculated the crystal as relaxed in r²SCAN+rVV10, with no atom moved, in LC-ωPBE, which has no exact exchange at short range and 100% at long range, on PBE."], "structure": {"cell": {"a": 12.001, "b": 9.564, "c": 8.599}, "sites": [["Ba", "4c", 0.0203, 0.25, 0.1128], ["Ba", "8d", 0.182, 0.0179, 0.5761], ["Ge", "4c", 0.4008, 0.25, 0.8054], ["S", "4c", 0.2188, 0.25, 0.8493], ["S", "4c", 0.2657, 0.25, 0.3182], ["S", "4c", 0.4988, 0.25, 0.0201], ["S", "8d", 0.0557, 0.5593, 0.1801]], "relaxed_in": "r²SCAN+rVV10", "starting_structure": "a measured one from the Crystallography Open Database"}, "values": {"band_gap_by_LC-ωPBE_in_eV": 8.21}, "notes_on_the_results": {"notes": ["Band gap (LC-ωPBE): 8.21 eV, indirect, from Γ to a point near k = (0, 0, 0.42). The least direct gap is 8.32 eV, at Γ. r²SCAN+rVV10's own gap is 2.51 eV, and its least direct gap is 2.60 eV. Here k is in the reciprocal axes of the conventional cell."]}, "run_times": {"this_calculation": ["LC-ωPBE single point (36 atoms, 8 k-points): 2.2 min on 32 vCPUs (AMD EPYC).", "The DFT code, double-range-separated hybrid single point with band energies (36 atoms, 8 k-points, bands at 6 k-points): 4.4 min on 32 vCPUs (AMD EPYC).", "Together these used 3.5 vCPU-hours."]}}